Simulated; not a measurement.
{"formula": "BaCO3", "space_group": "Pmmn", "property": "Seebeck coefficient against doping and temperature", "of": {"carriers": "electrons"}, "method": {"name": "Boltzmann equation at a constant relaxation time, on HSE06's bands with spin–orbit coupling, as our own script fitted them to its levels and r²SCAN's", "program": "The DFT code and BoltzTraP2 26.3.1", "known_error": "In our only tests with gaps over 1 eV in r²SCAN, on three oxides and TiCoSb, whose gaps reach 2.2 eV, it fell short of all 14 measured coefficients, typically by a third."}, "notes": ["BoltzTraP2 interpolated the bands from 413 k-points that symmetry leaves distinct, and misses further points near the edges by about 1 meV.", "Each mass is that of one parabolic band with as many electrons and the same conductivity or Seebeck coefficient.", "The values without an axis are for grains of all orientations side by side.", "While one sign of carrier conducts, the coefficient depends on how the relaxation time changes with energy, and not on its length. The second set of values has scattering in proportion to the density of states, which in doped crystals missed measurements by more, nearly always falling short, and sometimes had the wrong sign.", "Doping only moves the Fermi level in the static crystal's bands, which is crude at 10²¹ per cm³. Phonon drag and polarons are left out, and whether the crystal can be so doped or so heated isn't calculated.", "The remaining notes are on the crystal's structure and ground state.", "The gap in r²SCAN is typically 20 to 30% too narrow, by our tests."], "caution": "Some of these results are doubtful; see the notes after them.", "structure": {"origin_choice": 2, "cell": {"a": 5.188, "b": 5.539, "c": 4.627}, "sites": [["Ba", "2a", 0.25, 0.25, 0.1226], ["C", "2b", 0.25, 0.75, 0.4952], ["O", "2b", 0.25, 0.75, 0.216], ["O", "4e", 0.25, 0.5486, 0.6342]], "relaxed_in": "r²SCAN", "starting_structure": "a calculated one from the Materials Cloud three-dimensional crystals database, as copied in the data set Massive Atomic Diversity"}, "values": {"net_doping_per_cm3": [1e+18, 1e+19, 1e+20, 1e+21], "seebeck_coefficient_microvolt_per_K": {"300 K": [-750, -552, -356, -173], "600 K": [-827, -629, -430, -235], "900 K": [-859, -660, -462, -264]}, "seebeck_coefficient_with_scattering_by_density_of_states_microvolt_per_K": {"300 K": [-677, -479, -286, -129], "600 K": [-802, -603, -407, -222], "900 K": [-855, -657, -459, -266]}, "seebeck_coefficient_by_axis_microvolt_per_K": {"a": {"300 K": [-752, -554, -357, -171], "600 K": [-819, -620, -422, -225], "900 K": [-846, -647, -449, -250]}, "b": {"300 K": [-738, -540, -343, -160], "600 K": [-820, -621, -423, -229], "900 K": [-858, -660, -461, -264]}, "c": {"300 K": [-762, -564, -368, -190], "600 K": [-844, -646, -447, -251], "900 K": [-873, -675, -476, -277]}}, "conductivity_over_relaxation_time_1e18_per_ohm_m_s": {"300 K": [0.016, 0.16, 1.6, 15], "600 K": [0.013, 0.13, 1.3, 13], "900 K": [0.012, 0.12, 1.2, 12]}, "conductivity_over_relaxation_time_by_axis_1e18_per_ohm_m_s": {"a": {"300 K": [0.018, 0.18, 1.8, 17], "600 K": [0.015, 0.15, 1.5, 14], "900 K": [0.013, 0.13, 1.3, 12]}, "b": {"300 K": [0.016, 0.16, 1.6, 14], "600 K": [0.013, 0.13, 1.3, 12], "900 K": [0.011, 0.11, 1.1, 11]}, "c": {"300 K": [0.013, 0.13, 1.3, 13], "600 K": [0.013, 0.13, 1.3, 13], "900 K": [0.013, 0.13, 1.3, 12]}}, "fermi_level_above_the_conduction_band_bottom_eV": {"300 K": [-0.16, -0.1, -0.04, 0.04], "600 K": [-0.38, -0.26, -0.14, -0.01], "900 K": [-0.61, -0.43, -0.25, -0.06]}, "conductivity_mass_in_electron_masses": {"300 K": [1.8, 1.8, 1.8, 1.9], "600 K": [2.1, 2.1, 2.1, 2.2], "900 K": [2.3, 2.3, 2.3, 2.4]}, "seebeck_mass_in_electron_masses": {"300 K": [7.3, 7.3, 7.3, 7.6], "600 K": [6.6, 6.6, 6.6, 6.4], "900 K": [5.6, 5.6, 5.6, 5.5]}, "highest_power_factor_over_relaxation_time_1e10_W_per_m_K2_s": {"300 K": 44, "600 K": 71, "900 K": 83}, "doping_at_that_power_factor_per_cm3": {"300 K": 1e+21, "600 K": 1e+21, "900 K": 1e+21}, "seebeck_coefficient_at_that_power_factor_microvolt_per_K": {"300 K": -173, "600 K": -235, "900 K": -264}, "gap_of_these_bands_eV": 6.47}, "ground_state": {"method": "r²SCAN", "program": "dft", "energy_above_hull_meV_per_atom": 47, "magnetic_order": "none"}, "notes_on_the_results": {"notes": ["The bands are r²SCAN's, corrected by a fit to HSE06's own levels at 60 k-points. Near the edges the fit misses a point that is left out of it by about 2 meV, on average.", "The bands have a gap of 6.47 eV, against a gap of 5.23 eV in r²SCAN with spin–orbit coupling.", "Within 0.3 eV of their bottom, the conduction bands have minima at a point near k = (0.24, 0.36, 0) (4 valleys), at a point near k = (0.44, 0, 0.48) (2 valleys, 0.02 eV higher), at a point near k = (0.29, 0.5, 0) (2 valleys, 0.06 eV higher), at a point near k = (0.15, 0, 0.5) (2 valleys, 0.18 eV higher) and further off at other points. Here k is in the reciprocal axes of the conventional cell. Valleys with a barrier of under 15 meV between them count as one.", "The highest power factor is sought among the dopings of 10¹⁷ to 10²¹ per cm³ that give the coefficient the carriers' own sign, and leave the Fermi level within 0.5 eV of the gap. At 300, 600 and 900 K it is still rising at one of those limits.", "The remaining notes are on the crystal's structure and ground state.", "The crystal lies 47 meV per atom above another structure of this formula, a measured one (COD 9013804) in space group Pnma."]}, "run_times": {"this_property": ["r²SCAN+SOC single point with band energies, 7 runs (10 atoms, 72 k-points): from 4 s (bands at 12 k-points) to 19 s (bands at 130 k-points) on 16 vCPUs (AMD EPYC), summing to 79 s.", "r²SCAN+SOC single point with band energies (10 atoms, 72 k-points, bands at 6 k-points): 13 s on 4 vCPUs (AMD EPYC).", "Gaussian-process model of a hybrid's correction to the bands, 3 runs: 1 s each on 4 vCPUs (AMD EPYC), summing to 3 s.", "HSE06+SOC single point with band energies, 2 runs (10 atoms, 36 k-points, light settings): 39 s (bands at 20 k-points) and 46 s (bands at 28 k-points) on 16 vCPUs (AMD EPYC).", "BoltzTraP2, band interpolation and Boltzmann transport (10 atoms, 8 bands, 413 irreducible k-points): 16 s on 4 vCPUs (AMD EPYC).", "BoltzTraP2, band interpolation and search for valleys (10 atoms, 8 bands, 413 irreducible k-points): 13 s on 4 vCPUs (AMD EPYC).", "Together these used 47 vCPU-minutes."]}}